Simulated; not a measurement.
{"formula": "MgZnO2", "space_group": "Pmc2_1", "property": "a dopant's or impurity's charge states, levels and formation energy", "of": {"defect": "interstitial As"}, "series": ["Guests between the atoms in MgZnO2 (Pmc2_1)", "As between the atoms in different crystals"], "results": {"r²SCAN": {"method": {"name": "r²SCAN supercell at one k-point, searched from several starting structures in PBEsol, corrected for its size, and set against HSE06's band edges, with the energies of the states that are stable or nearly so from a larger supercell of 160 atoms", "program": "VASP 6.6.1 for the supercells and the alignment of the band edges, and our DFT code for the host's permittivities, gap in HSE06 and competing phases, with our own scripts for the search, the relaxations and the size correction", "known_error": "As it's run here, against 10 measured levels of interstitials (all in Si or Ge), this method was 0.08 eV off on average, or 7% of the gap (18% at worst), where guessing mid-gap is 27% off. Any that it didn't find in the gap (2) count as at its edge. That passed our mark. The tests of the method as it's run here weren't blind: the calculation, and our rules for which values count, were refined after results on those cases had been seen, though nothing was fitted to them. Formation energies were checked only for 8 interstitial 3d metals in Si, and were 0.43 eV (16%) from measured ones on average, and mostly too low.", "formation_energies": "They are VASP's, all lowered by 0.21 eV, which is our DFT code's difference from it on single points at a charge of +3, each with its own elements. That is because VASP's PAW files here are lighter. At a charge of +5 the shifted energy still lies about 0.17 eV above our DFT code's."}, "values": {"host_band_gap_in_HSE06_eV": 3.87, "stable_charges": null, "transition_levels": [{"charges": "+5/+3", "above_valence_band_eV": null, "below_conduction_band_eV": null}, {"charges": "+3/+1", "above_valence_band_eV": 2.15, "below_conduction_band_eV": 1.72}, {"charges": "+1/0", "above_valence_band_eV": 2.51, "below_conduction_band_eV": 1.35}, {"charges": "0/-1", "above_valence_band_eV": 3.62, "below_conduction_band_eV": 0.25}], "formation_energy_with_fermi_level_at_valence_band_top_eV": {"+5": null, "+3": -2.02, "+2": 0.15, "+1": 2.27, "0": 4.78, "-1": 8.4}, "formation_energy_with_fermi_level_in_mid_gap_eV": 3.78, "growth_for_these_energies": {"favours_the_defect": "most", "chemical_potentials_from_elements_at_0_K_eV": {"As": 0.0}, "in_equilibrium_with": ["elemental As"]}, "unpaired_electrons": {"+5": 0, "+3": 0, "+1": 2, "0": 1, "-1": 0}}, "bader_charges": {"method": "Bader's partition of r²SCAN's density in our DFT code, on VASP's structures and spins, in units of e. They are usually much smaller than formal charges.", "by_the_cell's_charge": {"+5": {"guest": 2.8, "nearest_neighbours": [{"element": "O", "count": 4, "mean_charge": -1.3, "in_the_perfect_crystal": -1.5}]}, "+3": {"guest": 1.71, "nearest_neighbours": [{"element": "O", "count": 3, "mean_charge": -1.36, "in_the_perfect_crystal": -1.5}]}, "+1": {"guest": 0.46, "nearest_neighbours": [{"element": "O", "count": 1, "mean_charge": -1.33, "in_the_perfect_crystal": -1.5}]}, "0": {"guest": 0.02, "nearest_neighbours": [{"element": "O", "count": 1, "mean_charge": -1.37, "in_the_perfect_crystal": -1.5}]}, "−1": {"guest": -0.51, "nearest_neighbours": [{"element": "Zn", "count": 1, "mean_charge": 0.99, "in_the_perfect_crystal": 1.27}, {"element": "O", "count": 1, "mean_charge": -1.4, "in_the_perfect_crystal": -1.5}]}}}, "second_code": {"method": "Our DFT code repeated the stable states in r²SCAN as single points on VASP's structures and spins, with its own PAW files and its own energies of the elements. It then searched each for a lower electronic state, with the spin free and the atoms held. The structures, the band edges, any change in a larger supercell and any hydrogen-like estimate are taken from the first calculation, so those aren't checked.", "levels_above_valence_band": {"(+3/+1)": {"VASP_eV": 2.15, "dft_eV": 2.2, "difference_as_percent_of_the_gap": 1.4}, "(+1/0)": {"VASP_eV": 2.51, "dft_eV": 2.54, "difference_as_percent_of_the_gap": 0.8}, "(0/−1)": {"VASP_eV": 3.62, "dft_eV": 3.63, "difference_as_percent_of_the_gap": 0.3}}, "formation_energy_from_the_elements_in_mid_gap": {"VASP_eV": 3.99, "dft_eV": 3.78, "difference_as_percent": -5.3}, "search_by_charge": {"+5": "It found no state more than 0.05 eV lower.", "+3": "It found no state more than 0.05 eV lower.", "+1": "It found no state more than 0.05 eV lower.", "0": "It found no state more than 0.05 eV lower.", "−1": "It found no state more than 0.05 eV lower."}}, "g0w0": {"method": "Our DFT code ran G₀W₀ from r²SCAN, without spin–orbit coupling, on the host's own cell, with a k-mesh of 4×3×3, and on the defect's closed shells, with the supercell's 64 sites and one k-point. A closed shell's quasiparticle gives the level with the atoms held, and our own code corrects that for the cell's size, taking its charge as a point. VASP's energy of the relaxation that follows is added where an electron leaves, and subtracted where one arrives. A level that takes several electrons at once is the mean of its steps. These levels weren't converged in the cell's size or checked against measurements, and a d or f level can depend strongly on the functional from which G₀W₀ starts.", "host's_gap_eV": 4.8, "levels": {"(0/−1)": {"r²SCAN's_level_as_percent_of_HSE06's_gap": 94, "G₀W₀'s_level_above_its_valence_band_eV": 4.2, "as_percent_of_its_gap": 87, "steps": [{"from_charge": -1, "to_charge": 0, "G₀W₀'s_level_with_the_atoms_held_eV": 3.16, "r²SCAN's_relaxation_energy_eV": 0.93, "change_in_a_larger_supercell_eV": 0.11}]}}}}, "HSE06": {"method": {"name": "HSE06 supercell at one k-point, with the atoms relaxed from where r²SCAN left them after a search in PBEsol, and corrected for its size, with r²SCAN's changes of energy in a larger supercell of 160 atoms", "program": "Our DFT code, after the semilocal runs in VASP 6.6.1, with our own scripts for the search, the relaxations and the size correction", "known_error": "As it's run here, against 9 measured levels of interstitials (all in Si or Ge), this method was 0.13 eV off on average, or 12% of the gap (28% at worst), where guessing mid-gap is 26% off. Any that it didn't find in the gap (2) count as at its edge. That missed our pass mark, since it lacked over a fifth of the levels. It gave no value for 1 more. The tests of the method as it's run here weren't blind: the calculation, and our rules for which values count, were refined after results on those cases had been seen, though nothing was fitted to them."}, "values": {"host_band_gap_eV": 3.87, "stable_charges": null, "transition_levels": [{"charges": "+5/+3", "above_valence_band_eV": null, "below_conduction_band_eV": null}, {"charges": "+3/+1", "above_valence_band_eV": 2.33, "below_conduction_band_eV": 1.54}, {"charges": "+1/0", "above_valence_band_eV": 2.51, "below_conduction_band_eV": 1.36}, {"charges": "0/-1", "above_valence_band_eV": 3.65, "below_conduction_band_eV": 0.22}]}}, "DD-RSH-CAM": {"method": {"name": "DD-RSH-CAM supercell at one k-point, with the atoms relaxed from where r²SCAN left them after a search in PBEsol, and corrected for its size, with r²SCAN's changes of energy in a larger supercell of 160 atoms", "program": "Our DFT code, after the semilocal runs in VASP 6.6.1, with our own scripts for the search, the relaxations and the size correction", "known_error": "As it's run here, against 9 measured levels of interstitials (all in Si or Ge), this method was 0.23 eV off on average, or 20% of the gap (54% at worst), and mostly too high, where guessing mid-gap is 26% off. Any that it didn't find in the gap (2) count as at its edge. That missed our pass mark, since it lacked over a fifth of the levels. It gave no value for 1 more. The tests of the method as it's run here weren't blind: the calculation, and our rules for which values count, were refined after results on those cases had been seen, though nothing was fitted to them."}, "values": {"host_band_gap_eV": 5.73, "stable_charges": null, "transition_levels": [{"charges": "+5/+3", "above_valence_band_eV": null, "below_conduction_band_eV": null}, {"charges": "+3/0", "above_valence_band_eV": 3.81, "below_conduction_band_eV": 1.93}, {"charges": "0/-1", "above_valence_band_eV": 5.01, "below_conduction_band_eV": 0.72}]}}}, "formation_energy_from_the_elements_in_mid_gap": {"about": "The guest comes from its element at 0 K, and any atom that it replaces returns to its own, so no compound limits their chemical potentials. The Fermi level is in the middle of HSE06's gap, and each method has its own lowest charge there. The elements have r²SCAN's structures and magnetic orders in each method, but for weak moments and moves worth under 0.05 eV, and any change that r²SCAN found in a larger supercell is added in each. Unless it's noted otherwise, the r²SCAN and rev-vdW-DF2 values are VASP's, shifted by our DFT code's difference from it on single points in r²SCAN. The HSE06 value comes from the same code and supercells as its levels, with no dispersion forces. The rev-vdW-DF2 value comes from single points in VASP on r²SCAN's structures and spins, at each charge within 0.5 eV of the lowest in r²SCAN. HSE06's and rev-vdW-DF2's formation energies haven't been checked against measurements. The shift of VASP's values is 0.21 eV downwards.", "r²SCAN": {"program": "VASP, shifted towards our DFT code", "charge": 3, "energy_eV": 3.78}, "HSE06": {"no_value": "It isn't settled in this method."}, "rev-vdW-DF2": {"program": "VASP, shifted towards our DFT code", "charge": 3, "energy_eV": 3.76}, "agreement": {"on_the_sign": "they agree", "spread_eV": 0.02, "spread_as_percent_of_the_mean_size": 1}}, "explaining_quantities": {"about": "These are for the first supercell, and the charges that came out stable, except those whose energy is only an estimate. Each functional relaxes from the last one's structure, and stops once it's predicted to gain under 8 meV more (16 in r²SCAN, after its first step), so distances may be a few hundredths of an Å off its own minimum, or still the last one's. One k-point can split bonds that should be equal, by as much as 6% for a soft centre in a narrow gap, and so a splitting of that size doesn't show a real distortion. A guest's move off its site may be false too. Orbitals are Kohn–Sham ones at the supercell's one k-point, which misses the band edges, and count from that functional's own valence-band top with no correction for the cell's charge, so they aren't transition levels. The nearest atoms needn't all be bonded.", "host_band_edges_on_r²SCAN's_structure_with_the_mean_potentials_aligned": {"r²SCAN": {"valence_band_top_eV": 0.0, "conduction_band_bottom_eV": 2.66}, "HSE06": {"valence_band_top_eV": -0.92, "conduction_band_bottom_eV": 2.95}}, "host_static_permittivity_in_r²SCAN_principal_values": [6.5, 6.9, 7.7], "r²SCAN": {"moments_and_shares": "within VASP's atomic spheres", "by_charge": {"+5": {"is_settled": false, "nearest_atoms_Å": {"O": [1.71, 1.72, 1.73]}, "largest_move_of_a_host_atom_Å": 1.89, "the_cell's_moment_μB": 0, "highest_filled_orbital": {"eV": -0.27, "percent_on_the_guest": 0}, "lowest_empty_orbital": {"eV": 2.75, "percent_on_the_guest": 10}}, "+3": {"is_settled": false, "nearest_atoms_Å": {"O": [1.76, 1.84, 1.84, 2.71]}, "largest_move_of_a_host_atom_Å": 1.82, "the_cell's_moment_μB": 0, "highest_filled_orbital": {"eV": 0.05, "percent_on_the_guest": 16}, "lowest_empty_orbital": {"eV": 3.41, "percent_on_the_guest": 3}}, "+1": {"is_settled": false, "nearest_atoms_Å": {"O": [1.75, 2.67], "Zn": [2.44], "Mg": [2.56]}, "largest_move_of_a_host_atom_Å": 1.11, "the_cell's_moment_μB": 2, "moment_on_the_guest_μB": 0.66, "highest_filled_orbital": {"eV": 1.06, "percent_on_the_guest": 45}, "lowest_empty_orbital": {"eV": 2.08, "percent_on_the_guest": 41}}, "0": {"is_settled": false, "nearest_atoms_Å": {"O": [1.82], "Zn": [2.31, 2.68], "Mg": [2.54]}, "largest_move_of_a_host_atom_Å": 1.33, "the_cell's_moment_μB": 1, "moment_on_the_guest_μB": 0.34, "highest_filled_orbital": {"eV": 1.64, "percent_on_the_guest": 36}, "lowest_empty_orbital": {"eV": 2.76, "percent_on_the_guest": 46}}, "-1": {"is_settled": false, "nearest_atoms_Å": {"O": [1.92], "Zn": [2.29, 2.45], "Mg": [2.56]}, "the_cell's_moment_μB": 0, "highest_filled_orbital": {"eV": 2.02, "percent_on_the_guest": 40}, "lowest_empty_orbital": {"eV": 3.72, "percent_on_the_guest": 5}}}}, "HSE06": {"moments_and_shares": "Hirshfeld's and Voronoi's, in our DFT code", "by_charge": {"+5": {"is_settled": false, "nearest_atoms_Å": {"O": [1.7, 1.72]}, "largest_move_of_a_host_atom_Å": 1.9, "the_cell's_moment_μB": 0, "highest_filled_orbital": {"eV": -0.29, "percent_on_the_guest": 0}, "lowest_empty_orbital": {"eV": 4.09, "percent_on_the_guest": 6}}, "+3": {"is_settled": false, "nearest_atoms_Å": {"O": [1.74, 1.82, 1.82, 2.71]}, "largest_move_of_a_host_atom_Å": 1.83, "the_cell's_moment_μB": 0, "highest_filled_orbital": {"eV": 0.4, "percent_on_the_guest": 24}, "lowest_empty_orbital": {"eV": 4.66, "percent_on_the_guest": 2}}, "+1": {"is_settled": false, "nearest_atoms_Å": {"O": [1.74, 2.64], "Zn": [2.47], "Mg": [2.55]}, "largest_move_of_a_host_atom_Å": 1.08, "the_cell's_moment_μB": 2, "moment_on_the_guest_μB": 1.09, "highest_filled_orbital": {"eV": 1.47, "percent_on_the_guest": 53}, "lowest_empty_orbital": {"eV": 3.37, "percent_on_the_guest": 44}}, "0": {"is_settled": false, "nearest_atoms_Å": {"O": [1.8], "Zn": [2.31, 2.71], "Mg": [2.52]}, "largest_move_of_a_host_atom_Å": 1.29, "the_cell's_moment_μB": 1, "moment_on_the_guest_μB": 0.57, "highest_filled_orbital": {"eV": 2.11, "percent_on_the_guest": 41}, "lowest_empty_orbital": {"eV": 4.0, "percent_on_the_guest": 48}}, "-1": {"is_settled": false, "nearest_atoms_Å": {"O": [1.9], "Zn": [2.3, 2.47], "Mg": [2.55]}, "largest_move_of_a_host_atom_Å": 1.65, "the_cell's_moment_μB": 0, "highest_filled_orbital": {"eV": 2.56, "percent_on_the_guest": 47}, "lowest_empty_orbital": {"eV": 4.94, "percent_on_the_guest": 3}}}}, "DD-RSH-CAM": {"moments_and_shares": "Hirshfeld's and Voronoi's, in our DFT code", "by_charge": {"+5": {"is_settled": false, "nearest_atoms_Å": {"O": [1.7]}, "largest_move_of_a_host_atom_Å": 1.92, "the_cell's_moment_μB": 0, "highest_filled_orbital": {"eV": -0.34, "percent_on_the_guest": 0}, "lowest_empty_orbital": {"eV": 5.98, "percent_on_the_guest": 4}}, "+3": {"is_settled": false, "nearest_atoms_Å": {"O": [1.72, 1.79, 1.79], "Mg": [2.71]}, "largest_move_of_a_host_atom_Å": 1.89, "the_cell's_moment_μB": 0, "highest_filled_orbital": {"eV": 0.84, "percent_on_the_guest": 31}, "lowest_empty_orbital": {"eV": 6.58, "percent_on_the_guest": 2}}, "0": {"is_settled": false, "nearest_atoms_Å": {"O": [1.79], "Zn": [2.34, 2.72], "Mg": [2.49]}, "largest_move_of_a_host_atom_Å": 1.25, "the_cell's_moment_μB": 1, "moment_on_the_guest_μB": 0.6, "highest_filled_orbital": {"eV": 2.67, "percent_on_the_guest": 45}, "lowest_empty_orbital": {"eV": 5.9, "percent_on_the_guest": 48}}, "-1": {"is_settled": false, "nearest_atoms_Å": {"O": [1.88], "Zn": [2.32, 2.48], "Mg": [2.51]}, "largest_move_of_a_host_atom_Å": 1.61, "the_cell's_moment_μB": 0, "highest_filled_orbital": {"eV": 3.18, "percent_on_the_guest": 50}, "lowest_empty_orbital": {"eV": 6.83, "percent_on_the_guest": 3}}}}}, "structure": {"host": {"relaxed_in": "r²SCAN", "relaxed_by": "our DFT code", "cell": {"a": 3.265, "b": 5.614, "c": 5.153}, "sites": [["Mg", "2a", 0, 0.1706, 0], ["Zn", "2b", 0.5, 0.333, 0.5002], ["O", "2a", 0, 0.1638, 0.6163], ["O", "2b", 0.5, 0.3324, 0.1146]], "starting_structure": "an ordered model of a disordered alloy, made by putting other elements into a structure from the Materials Project or the Crystallography Open Database and relaxing it with the learned potential PET-OMat"}, "defect_in_r²SCAN": {"supercell_vectors_Å": [[-6.529, 5.614, 5.153], [-6.529, 5.614, -5.153], [-6.529, -5.614, 5.153]], "the_16_nearest_atoms_from_the_guest_by_charge_Å": {"+5, not settled": [["O", -1.42, -0.84, -0.37], ["O", 0.08, 1.58, -0.64], ["O", 1.43, -0.68, -0.67], ["O", 0.1, 0.07, 1.73], ["Mg", 1.31, 0.84, -2.2], ["Zn", -1.71, -0.99, 2.26], ["Mg", 0.09, 2.08, 2.26], ["Zn", 1.9, -0.99, 2.21], ["Mg", -3.15, 0.03, -1.03], ["Zn", -1.49, -2.83, -1.08], ["Zn", 1.66, -2.83, -1.07], ["Zn", -1.62, 2.9, -1.04], ["Mg", 3.47, -0.01, -0.87], ["O", 0.19, 0.2, -3.65], ["O", -3.12, 1.86, -0.4], ["O", 0.08, -3.68, -0.38]], "+3, not settled": [["O", 0.0, 1.28, -1.2], ["O", 1.3, -1.12, -0.66], ["O", -1.3, -1.12, -0.66], ["O", 0.0, -0.47, 2.67], ["Mg", 0.0, -1.76, -2.13], ["Mg", 0.0, 1.47, 2.55], ["Zn", -1.67, -1.3, 2.26], ["Zn", 1.67, -1.31, 2.26], ["Zn", -1.69, 2.49, -1.05], ["Zn", 1.69, 2.49, -1.05], ["Mg", -3.19, -0.35, -0.94], ["Mg", 3.19, -0.35, -0.94], ["O", -3.2, 1.49, -0.29], ["O", 3.2, 1.49, -0.29], ["O", 0.0, -0.52, -3.6], ["Mg", 0.0, 1.48, -3.42]], "+1, not settled": [["O", 0.79, -0.53, -1.47], ["Zn", -1.76, 1.04, -1.34], ["Mg", 0.37, -0.2, 2.52], ["O", -1.32, 0.79, 2.18], ["Zn", 2.25, 0.9, -1.37], ["Mg", 0.39, -2.45, -1.51], ["O", -3.02, -0.16, -0.52], ["O", 2.02, 0.78, 2.23], ["O", -1.38, 2.74, -0.53], ["O", 0.35, -2.13, 2.36], ["Mg", -2.9, -0.14, 1.46], ["O", -1.24, -2.97, -0.58], ["Zn", -1.31, 2.64, 1.48], ["O", 1.97, 2.63, -0.55], ["Zn", -1.21, -2.93, 1.45], ["Zn", 1.94, 2.59, 1.46]], "0, not settled": [["O", 0.86, -0.57, -1.49], ["Zn", -1.69, 1.07, -1.14], ["Mg", 0.28, -0.14, 2.52], ["Zn", 2.12, 1.0, -1.28], ["O", -1.42, 0.87, 2.26], ["Mg", 0.27, -2.4, -1.43], ["O", 1.93, 0.91, 2.35], ["O", -3.17, -0.06, -0.45], ["O", -1.39, -2.89, -0.5], ["O", 0.21, -2.09, 2.51], ["O", -1.54, 2.9, -0.44], ["O", 1.85, 2.75, -0.48], ["Mg", -3.0, -0.03, 1.51], ["Zn", -1.43, 2.72, 1.54], ["Zn", -1.33, -2.83, 1.53], ["Mg", 0.27, -0.09, -3.47]], "-1, not settled": [["O", -1.0, -0.7, -1.48], ["Zn", 1.77, 1.02, -1.04], ["Zn", -1.89, 1.14, -1.08], ["Mg", -0.09, -0.06, 2.56], ["Mg", 0.02, -2.31, -1.25], ["O", 1.61, 0.95, 2.36], ["O", -1.75, 1.0, 2.52], ["Mg", -0.12, -0.04, -3.3], ["O", 0.01, -2.02, 2.63], ["O", -3.35, 0.06, -0.3], ["O", 3.35, 0.02, -0.36], ["O", 1.74, 2.88, -0.35], ["O", 1.68, -2.92, -0.39], ["O", -1.56, -3.03, -0.29], ["O", -1.69, 2.96, -0.35], ["Zn", 1.52, -2.75, 1.61]]}}}, "notes": {"on all the methods": ["Charges from +5 to −3 were calculated, in a supercell of 64 atoms whose images lie 10.0 Å apart. There, at one mean-value k-point, away from Γ, VASP relaxed 252 defect structures with PBEsol, and then, with r²SCAN, the best at each charge that the defect held. A relaxation stops, often at its first step in the second functional, once it is predicted to gain under 4 meV more in the first or 8 meV in the second (16 after its first step), and that gain is counted. One that runs out of steps may have up to 50 meV left. The size correction (after Kumagai and Oba) uses a static permittivity of 6.5 to 7.7 by axis. Of the structures in PBEsol, 168 began from random places, at charges of +5, +4, +3, +2, +1, 0 and −1, and three of these came to no usable end. An earlier best structure at each such charge was also relaxed further in PBEsol, towards a tolerance of 0.2 meV. Where PBEsol left other forms near the best there, the lowest few were relaxed in r²SCAN too. Last, six in PBEsol began from the best structure of a nearby charge. That stage, with its finds carried to nearby charges, lowered the first supercell's own state by 0.24 eV at +5, 0.47 eV at +2, 0.29 eV at +1, 0.40 eV at 0 and 0.37 eV at −1. Since the first supercell's size can decide between close structures, four more of them, at charges of +5, +3, +1 and −1, were relaxed in r²SCAN in a larger one too. ", "Only its likeliest places and some random ones were calculated, so a lower one may have been missed.", "A guest that takes a host atom's site, and leaves that atom between the others, can count as this defect too, but the search often misses such forms. The values aren't compared with those of the two as separate defects, which may cost less.", "At a charge of −1 it has in effect taken one O's site in the first supercell, so the atom without a site is the host's.", "Only the nearest neighbours are listed, so longer bonds may be left out.", "Every value leaves out spin–orbit coupling, which in r²SCAN hardly changes the host's gap.", "The host was relaxed with its symmetry kept. On a coarser k-mesh that both codes took, VASP's gap with the supercell's PAW files differs from our DFT code's in HSE06 by −0.040 eV (−1.0%), and in DD-RSH-CAM by −0.059 eV (−1.0%). The conduction-band bottom is set by our DFT code's gap, so depths below it from VASP's cells would change by as much against VASP's own.", "DD-RSH-CAM's share of exact exchange comes from the electronic permittivity in r²SCAN, and wasn't made self-consistent. Fitted to the screening in the random-phase approximation on r²SCAN's bands, its inverse range is 1.39 Å⁻¹.", "The search can still miss a lower structure. In 91 settled defects of a random sample, twelve further random starting structures at each charge that they held lowered the least energy at some Fermi level by over 0.1 eV in 11, in r²SCAN's first supercell. The median of those falls was 0.4 eV (17% of the gap), and the largest 1.9 eV. Counting unstable charges too, 27 of 424 states fell by over 0.1 eV. This record's search had one more round than was tested there, and how often that still misses a structure wasn't measured.", "At a charge of +5, +2, +1, 0 and −1, the search's last stage replaced its earlier state, for a gain of under 0.5 eV. That earlier state could still be the lower in a larger supercell or a hybrid.", "To scale any error here, 0.1 eV is 2.6% of this crystal's gap in HSE06. The tests and other runs of ours that the methods' notes cite mostly used earlier builds of the programs."], "on r²SCAN": ["Aligned by the mean electrostatic potential, HSE06's valence-band top lies 0.92 eV below r²SCAN's, and its conduction-band bottom 0.29 eV above r²SCAN's, whose gap is 2.66 eV with the supercell's settings. Unless it is said below, a deep level stays put while those edges move, so its depth changes by that edge's shift.", "With r²SCAN, VASP also relaxed the states that are stable or nearly so in a larger supercell, of 160 atoms whose images lie 13.1 Å apart, and corrected them likewise. That changed their energies by −0.25 eV at +5, +0.01 eV at +4, +0.30 eV at +3, +0.08 eV at +2, 0.00 eV at +1, +0.06 eV at 0 and +0.17 eV at −1. The results include those changes, while the structures and the relaxation that follows a capture are the first cell's. Any other charge takes the change of the nearest one that was repeated. Counting from the valence-band top, the first cell alone gave (+5/+3) at 0.10 eV; (+3/+1) at 2.30 eV; (+1/0) at 2.44 eV; (0/−1) at 3.51 eV. Not all of that is settled. A still larger cell might move (+5/+3), (+3/+1), (0/−1) and the formation energy by up to as much again, either way.", "The level (+3/+1) takes more than one electron at once, but there the charge +2 lies 0.03 eV higher, so near that a negative U isn't shown.", "At a charge of −1, it has 1 O at 1.92 Å and 1 Zn at 2.29 Å, and one O atom has moved 1.7 Å away from it. At a charge of 0, with one unpaired electron and 54% of the atoms' spin on one As, it has 1 O at 1.82 Å, and one O atom has moved 1.3 Å away from it. At a charge of +1, with two unpaired electrons and 50% of the atoms' spin on one As, it has 1 O at 1.75 Å, and one O atom has moved 1.1 Å away from it. At a charge of +3, it has 3 O at 1.76 to 1.84 Å, and one Mg atom has moved 1.8 Å away from it.", "At a charge of +1 the defect can capture a hole from the valence-band top, which frees 2.12 eV. Its luminescence isn't settled, since in one parabola the forces would account for under half of the relaxation within the cell (as where a bond forms or breaks, or more rarely where one k-point sets the two states' unlike orientations apart in energy). The atoms then move, by 8.4 amu^½ Å in mass-weighted distance. Any error in HSE06's gap passes into these energies. This capture is at the level (+2/+1), 2.12 eV above the valence-band top and 1.75 eV below the conduction-band bottom. That isn't among the levels above, since the state at a charge of +2 misses being stable by 0.03 eV where it comes nearest. In that state, with one unpaired electron and 42% of the atoms' spin on one As, it has 2 O at 1.73 to 1.85 Å, and one O atom has moved 1.2 Å away from it.", "At a charge of +5 the search's last stage found a form 0.2 eV lower in PBEsol. It isn't counted, since it moved atoms too far out for this cell, may have distorted the crystal as a whole, or didn't settle in r²SCAN, so such a state isn't ruled out, and the energy and levels at that charge may be off by as much. At a charge of +5 the correction for the cell's size is 8.0 eV. It takes the charge as a point, and hasn't been tested here at so high a charge, so what rests on that state is less sure than usual.", "At a charge of +5 a lower form was found that couldn't be counted, so its energy and levels aren't settled.", "These numbers aren't settled, and are only for information. The charges that came out stable are +5, +3, +1, 0 and −1. With the Fermi level at the valence-band top, the formation energy came out at −2.77 eV at a charge of +5 and −1.86 eV at +4. Counted from the valence-band top, the runs put the level (+5/+3) at 0.38 eV.", "With the Fermi level less than 0.67 eV above the valence-band top its energy is below zero, so it would form until it had pushed the Fermi level back.", "The size correction reaches 8.0 eV in the first supercell, so the energy at a charge of +5 and +3 is less sure. The level (0/−1) lies inside r²SCAN's own conduction band, and would leave the gap if it moved with that edge to HSE06's. HSE06 often makes so wide a gap too narrow, by a few tenths of an eV or, in the widest, by over 2 eV, so levels may lie further from one edge or both than is given, and one just inside the true gap may be missed. The edges' error also passes into the formation energies of charged states, and of those with a shallow or localised carrier.", "The chemical potentials rest on energies at 0 K in r²SCAN, by our DFT code, of the elements, the host and any competing phases, each relaxed within its symmetry and searched for lower magnetic states in small cells. Those phases were picked from lists of known and predicted crystals by earlier calculations and learned potentials' estimates, so one may have been missed. Unmeasured cells that seem to be only the host with a little of the guest weren't counted."], "on HSE06": ["Our DFT code then relaxed the perfect cell and eight of the defect's structures in HSE06, on the same lattice. The perfect cell's atoms moved by up to 0.01 Å, which gained 0.01 eV, and the defect's structures were given the same moves beforehand. The valence-band top and the gap of 3.87 eV are HSE06's by our DFT code for the crystal's own cell, whose atoms were relaxed likewise, but on a k-mesh and with its symmetry kept. That hardly changed the gap.", "The study in r²SCAN has these doubts. At a charge of +5 a lower form was found that couldn't be counted, so its energy and levels aren't settled. The hybrid started only from its structures, so a level beside a charge of +5 isn't settled here either.", "At each structure's end our DFT code searched for a lower electronic state, with the net spin free. The atoms were held in that search, so it can miss a state that is lower only once they have moved. For the states that count it found none more than 0.03 eV lower.", "With r²SCAN, VASP also relaxed the states that are stable or nearly so in a larger supercell, of 160 atoms whose images lie 13.1 Å apart, and corrected them likewise. That changed their energies by −0.25 eV at +5, +0.01 eV at +4, +0.30 eV at +3, +0.08 eV at +2, 0.00 eV at +1, +0.06 eV at 0 and +0.17 eV at −1. HSE06 wasn't run in that cell, and its energies at those charges are given the same changes. A still larger cell might move a level by up to as much again, either way. Any other charge takes the change of the nearest one that was repeated.", "As the Fermi level rises through the gap, the defect's charge seems to go from +5 to +3, then +1, then 0, then −1. (+5/+3) isn't settled, and came out 0.56 eV above the valence-band top and 3.31 eV below the conduction-band bottom. It takes more than one electron at once (negative U), and there the charge +4 lies 0.75 eV higher. (+3/+1) lies 2.33 eV above the valence-band top and 1.54 eV below the conduction-band bottom. It takes more than one electron at once, but there the charge +2 lies 0.03 eV higher, so near that a negative U isn't shown. (+1/0) lies 2.51 eV above the valence-band top and 1.36 eV below the conduction-band bottom. (0/−1) lies 3.65 eV above the valence-band top and 0.22 eV below the conduction-band bottom.", "Counting from the valence-band top, the study from r²SCAN's energies, in the same gap, has (+5/+3) at 0.38 eV; (+3/+1) at 2.15 eV; (+1/0) at 2.51 eV; (0/−1) at 3.62 eV. Not all of that study's levels are settled.", "At a charge of −1, it has 1 O at 1.90 Å and 1 Zn at 2.30 Å, and one O atom has moved 1.6 Å away from it. At a charge of 0, with one unpaired electron and 57% of the atoms' spin on one As, it has 1 O at 1.80 Å, and one O atom has moved 1.3 Å away from it. At a charge of +1, with two unpaired electrons and 55% of the atoms' spin on one As, it has 1 O at 1.74 Å, and one O atom has moved 1.1 Å away from it. At a charge of +3, it has 3 O at 1.74 to 1.82 Å, and one Mg atom has moved 1.8 Å away from it.", "The defect's own relaxation in HSE06 gained 0.04 eV at +5, 0.03 eV at +4, 0.03 eV at +3, 0.03 eV at +2, 0.02 eV at +1, 0.03 eV at 0 and 0.03 eV at −1.", "The following capture's numbers are only for information, and aren't settled, since one of its two states isn't counted as stable. At a charge of +1 the defect can capture a hole from the valence-band top, which frees 2.30 eV. Its luminescence isn't settled, since in one parabola the forces would account for under half of the relaxation within the cell (as where a bond forms or breaks, or more rarely where one k-point sets the two states' unlike orientations apart in energy), so these numbers are only for information. The atoms then move, by 8.5 amu^½ Å in mass-weighted distance, and give 2.00 eV to phonons, so the emission peaks at 0.30 eV. Of that relaxation, 0.50 eV is the correction for the cell's size, mostly for the ions' polarisation beyond it. The motion and its forces are only those within the cell. Any error in HSE06's gap passes into these energies. So this capture's relaxation probably includes a step from one well to another, which one pair of parabolas doesn't describe, and no phonon energy, Huang–Rhys factor, barrier or width is given. This capture is at the level (+2/+1), 2.30 eV above the valence-band top and 1.56 eV below the conduction-band bottom. That isn't among the levels above, since the state at a charge of +2 misses being stable by 0.03 eV where it comes nearest. In that state, with one unpaired electron and 47% of the atoms' spin on one As, it has 2 O at 1.72 to 1.82 Å, and one O atom has moved 1.1 Å away from it.", "At a charge of +5 the search's last stage found a form 0.2 eV lower in PBEsol. It isn't counted, since it moved atoms too far out for this cell, may have distorted the crystal as a whole, or didn't settle in r²SCAN, so such a state isn't ruled out, and the energy and levels at that charge may be off by as much. At a charge of +5 the correction for the cell's size is 6.5 eV. It takes the charge as a point, and hasn't been tested here at so high a charge, so what rests on that state is less sure than usual.", "HSE06 often makes so wide a gap too narrow, by a few tenths of an eV or, in the widest, by over 2 eV, so levels may lie further from one edge or both than is given, and one just inside the true gap may be missed."], "on DD-RSH-CAM": ["Our DFT code then relaxed the perfect cell and eight of the defect's structures in DD-RSH-CAM, on the same lattice. The perfect cell's atoms moved by up to 0.01 Å, which gained 0.01 eV, and the defect's structures were given the same moves beforehand. The valence-band top and the gap of 5.73 eV are DD-RSH-CAM's by our DFT code for the crystal's own cell, whose atoms were relaxed likewise, but on a k-mesh and with its symmetry kept. That widened the gap by 0.01 eV. DD-RSH-CAM's share of exact exchange falls from 100% at short range to 30% at long range, which is the inverse of the crystal's electronic permittivity, and is half way between at 0.3 Å.", "The study in r²SCAN has these doubts. At a charge of +5 a lower form was found that couldn't be counted, so its energy and levels aren't settled. The hybrid started only from its structures, so a level beside a charge of +5 isn't settled here either.", "At each structure's end our DFT code searched for a lower electronic state, with the net spin free. The atoms were held in that search, so it can miss a state that is lower only once they have moved. For the states that count it found none more than 0.03 eV lower.", "With r²SCAN, VASP also relaxed the states that are stable or nearly so in a larger supercell, of 160 atoms whose images lie 13.1 Å apart, and corrected them likewise. That changed their energies by −0.25 eV at +5, +0.01 eV at +4, +0.30 eV at +3, +0.08 eV at +2, 0.00 eV at +1, +0.06 eV at 0 and +0.17 eV at −1. DD-RSH-CAM wasn't run in that cell, and its energies at those charges are given the same changes. A still larger cell might move a level by up to as much again, either way. Any other charge takes the change of the nearest one that was repeated.", "As the Fermi level rises through the gap, the defect's charge seems to go from +5 to +3, then 0, then −1. (+5/+3) isn't settled, and came out 1.97 eV above the valence-band top and 3.76 eV below the conduction-band bottom. It takes more than one electron at once (negative U), and there the charge +4 lies 1.01 eV higher. (+3/0) lies 3.81 eV above the valence-band top and 1.93 eV below the conduction-band bottom. It takes more than one electron at once (negative U), and there the charge +2 lies 0.13 eV higher and +1 lies 0.02 eV higher. (0/−1) lies 5.01 eV above the valence-band top and 0.72 eV below the conduction-band bottom.", "Counting from the valence-band top, the study from r²SCAN's energies, in HSE06's gap of 3.9 eV, has (+5/+3) at 0.38 eV; (+3/+1) at 2.15 eV; (+1/0) at 2.51 eV; (0/−1) at 3.62 eV. That puts (+5/+3) 3.49 eV, (+3/+1) 1.72 eV, (+1/0) 1.35 eV and (0/−1) 0.25 eV below HSE06's conduction-band bottom. Not all of that study's levels are settled.", "At a charge of −1, it has 1 O at 1.88 Å, and one O atom has moved 1.6 Å away from it. At a charge of 0, with one unpaired electron and 60% of the atoms' spin on one As, it has 1 O at 1.79 Å, and one O atom has moved 1.2 Å away from it. At a charge of +3, it has 3 O at 1.72 to 1.79 Å, and one Mg atom has moved 1.9 Å away from it.", "The defect's own relaxation in DD-RSH-CAM gained 0.19 eV at +5, 0.12 eV at +4, 0.16 eV at +3, 0.12 eV at +2, 0.07 eV at +1, 0.09 eV at 0 and 0.09 eV at −1.", "The following capture's numbers are only for information, and aren't settled, since one of its two states isn't counted as stable. At a charge of 0 the defect can capture a hole from the valence-band top, which frees 3.79 eV. The atoms then move, by 2.6 amu^½ Å in mass-weighted distance, and give 1.06 eV to phonons, so the emission peaks at 2.73 eV. Of that relaxation, 0.36 eV is the correction for the cell's size, mostly for the ions' polarisation beyond it. The motion and its forces are only those within the cell. By the forces that set off that motion, the phonons' mean energy is 63 meV, and so the Huang–Rhys factor is 17. That makes the band 0.61 eV wide at half its height in the cold, and 0.66 eV at 300 K. The two states' parabolas cross 1.8 eV up, which is the classical barrier to capture without light. Any error in DD-RSH-CAM's gap passes into these energies. This capture is at the level (+1/0), 3.79 eV above the valence-band top and 1.94 eV below the conduction-band bottom. That isn't among the levels above, since the state at a charge of +1 misses being stable by 0.02 eV where it comes nearest. In that state, with two unpaired electrons and 57% of the atoms' spin on one As, it has 1 O at 1.72 Å, and one Mg atom has moved 1.1 Å away from it.", "At a charge of +5 the search's last stage found a form 0.2 eV lower in PBEsol. It isn't counted, since it moved atoms too far out for this cell, may have distorted the crystal as a whole, or didn't settle in r²SCAN, so such a state isn't ruled out, and the energy and levels at that charge may be off by as much. At a charge of +5 the correction for the cell's size is 6.7 eV. It takes the charge as a point, and hasn't been tested here at so high a charge, so what rests on that state is less sure than usual.", "In our tests on oxides of Zn, Cd or main-group metals, DD-RSH-CAM's gap was usually wider than the measured one, in nine of them by 0.7 eV on average. So this gap may be too wide, and levels may lie nearer one edge or both than is given."]}, "run_times": ["HSE06 single point, with a search for lower states, in our DFT code, 2 runs (64 to 65 atoms): 159 to 262 s each on 8 vCPUs (AMD EPYC).", "HSE06 relaxation, with a search for lower states, in our DFT code, 10 runs (64 to 65 atoms): 133 to 841 s each on 8 vCPUs (AMD EPYC, Intel Xeon).", "HSE06 band edges of the host in our DFT code (8 atoms): 12 s on 16 vCPUs (AMD EPYC).", "HSE06 relaxation of the host's own cell in our DFT code (8 atoms): 16 s on 8 vCPUs (AMD EPYC).", "HSE06 band edges of the host in our DFT code (8 atoms): 24 s on 8 vCPUs (AMD EPYC).", "DD-RSH-CAM single point, with a search for lower states, in our DFT code, 2 runs (64 to 65 atoms): 240 to 364 s each on 8 vCPUs (AMD EPYC).", "DD-RSH-CAM relaxation, with a search for lower states, in our DFT code, 10 runs (64 to 65 atoms): 191 to 1,324 s each on 8 vCPUs (AMD EPYC, Intel Xeon).", "DD-RSH-CAM band edges of the host in our DFT code (8 atoms): 14 s on 16 vCPUs (AMD EPYC).", "DD-RSH-CAM relaxation of the host's own cell in our DFT code (8 atoms): 81 s on 8 vCPUs (Intel Xeon).", "DD-RSH-CAM band edges of the host in our DFT code (8 atoms): 54 s on 8 vCPUs (Intel Xeon).", "HSE06 single point of a reference in our DFT code (2 atoms): 57 s on 8 vCPUs (AMD EPYC).", "r²SCAN single point, with a search for lower states, in our DFT code, 6 runs (64 to 65 atoms): 29 to 198 s each on 8 vCPUs (AMD EPYC, Intel Xeon).", "r²SCAN single point of a reference in our DFT code (2 atoms): 6 s on 8 vCPUs (AMD EPYC).", "G₀W₀ of the host in our DFT code (8 atoms): 10 s on 16 vCPUs (AMD EPYC).", "G₀W₀ of a doped supercell in our DFT code, 3 runs (65 atoms): 37 to 96 s each on 16 vCPUs (AMD EPYC)."]}